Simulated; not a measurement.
{"property": "migration barrier, by several methods", "host": "Si2N2O", "host_structure": "orthorhombic", "defect": "interstitial B", "charge": -1, "unpaired_electrons": 0, "definition": "The highest point of the lowest path that was found on which the guest can travel without end in at least one direction, counted from the defect's lowest form (a form is a relaxed local minimum), at a fixed charge and spin. As for diffusion in equilibrium, the path needn't pass through that form, though a guest that starts there has to get out of it first. The guest may take a host atom's site while that atom stays beside it (within 3.3 Å for the lowest form, unless the path has a lower one, and about 4.7 Å on the way, or 0.3 Å more in the larger cell). It leaves out the energy to form the defect, and any trapping at others. That path is r²SCAN's, for travel within the (0 0 1) plane. A rough first look in r²SCAN tried the charges +3, +1 and −1. This one was taken as the lowest of those over part of the gap. It needn't be the stable one at a given Fermi level.", "in_every_method": "The structures are r²SCAN's, in fixed supercells on the host's r²SCAN lattice, and the other methods' values are at those. A method shares the doubts of those that it builds on. There is no zero-point, thermal or spin–orbit term, and the two functionals have no added dispersion term. The values are for supercells with no spin polarisation, and a state with opposite moments on two parts of the defect can be lower. A charged cell has a uniform background, and no correction, which would nearly cancel in a barrier.", "check_against_measurements": "The only measured barriers of interstitials in oxides were of H, Li and He in TiO₂, SnO₂ and In₂O₃. The methods agreed far better with each other than with those. The search can miss a lower form or path, which no later method would mend, and a measured barrier can include trapping or be along a harder direction.", "methods": [{"method": "r²SCAN", "program": "dft", "how": "Plane-wave PAW DFT, on the host's r²SCAN lattice, with the supercell fixed and all atoms free. Forms were relaxed from many starts and joined by climbing-image elastic bands, in r²SCAN at 420 eV, in 80 sites with one mean-value k-point. The search then went on from its low forms and hops in 240 sites with the Γ point. In all it took 223 relaxations and 213 bands in r²SCAN. r²SCAN's barrier is from single points on the deciding structures, at 520 eV with one mean-value k-point. Those runs were made earlier, and aren't among the times below.", "known_error": "It missed 5 measured barriers in oxides by 0.42 eV on average (at worst 1.16 too low).", "barrier_eV": 3.39}, {"method": "HSE06", "program": "dft", "how": "r²SCAN's value, plus the change from r²SCAN to HSE06 in self-consistent single points, in 80 sites at 520 eV with one mean-value k-point.", "known_error": "It missed 5 measured barriers in oxides by 0.44 eV on average (at worst 1.17 too low).", "barrier_eV": 3.4}, {"method": "RPA+ on r²SCAN's orbitals", "program": "dft", "how": "r²SCAN's value, plus the change from r²SCAN to exact exchange with random-phase correlation and a local short-range correction, evaluated once on r²SCAN's orbitals. That is for the whole cell of 80 sites at 500 eV, without the cores' correlation, at the one k-point (½, ½, 0).", "known_error": "It missed 5 measured barriers in oxides by 0.47 eV on average (at worst 1.16 too low). Another k-point moved its change by up to 0.24 eV in a test with a small gap, and by 0.03 or less in four others.", "barrier_eV": 3.36, "each_run_with_its_scf": ["8.6 minutes on 32 vCPUs, with 16 GiB", "7.7 minutes on 32 vCPUs, with 16 GiB"]}, {"method": "RPA+ on HSE06's orbitals", "program": "dft", "how": "HSE06's value, plus the change from HSE06 to exact exchange with random-phase correlation and a local short-range correction, evaluated once on HSE06's orbitals. That is for the whole cell of 80 sites at 500 eV, without the cores' correlation, at the one k-point (½, ½, 0).", "known_error": "It missed 5 measured barriers in oxides by 0.47 eV on average (at worst 1.16 too low). Other k-points moved its change by up to 0.05 eV in five hops in Si and Ge.", "barrier_eV": 3.36, "each_run_with_its_scf": ["11.1 minutes on 32 vCPUs, with 24 GiB", "9.5 minutes on 32 vCPUs, with 24 GiB"]}, {"method": "CCSD(T) embedded in RPA+", "program": "dft", "how": "The value in RPA+ on HSE06's orbitals, plus the change when coupled cluster with singles, doubles and perturbative triples replaces it for 52 electrons on and around 1 B, 2 O, 4 Si and 4 N, in the same cell and at the same k-point. It keeps about 8 to 11 virtual natural orbitals for each occupied one, with an MP2 correction for more. The rest of the crystal stays in RPA+.", "known_error": "It missed 5 measured barriers in oxides by 0.46 eV on average (at worst 1.13 too low). A larger region or more virtual orbitals moved it by up to 0.03 eV in five simple closed-shell hops.", "barrier_eV": 3.34, "each_run_with_its_scf_and_rpa": ["33.7 minutes on 32 vCPUs, with 28 GiB", "25.9 minutes on 32 vCPUs, with 28 GiB"]}], "warnings_in_those_runs": {"correlation_precision": "With these settings, the correlated method runs partly below double precision."}, "structures": {"about": "r²SCAN's places in the smaller cell, in Å, of the atoms near the change, at the minimum and then at the saddle, where like atoms are paired by nearness. The saddle needn't lie beside the minimum, so the arrows needn't show a single hop, and an atom's periodic image may be nearer to the guest than the place that is shown. A star marks CCSD(T)'s region.", "unit_cell_ang": [[8.884, 0.0, 0.0], [0.0, 5.501, 0.0], [0.0, 0.0, 4.856]], "supercell_ang": [[8.884, -5.501, 0.0], [8.884, 5.501, 0.0], [0.0, -5.501, 9.712]], "atoms": ["B* 0.00 0.00 0.00 → 0.94 -1.45 -0.28", "O* 0.00 -0.97 -0.86 → -0.09 0.93 0.21", "Si* -1.72 0.75 0.51 → -1.66 0.87 0.51", "Si* 1.72 0.75 0.52 → 1.45 0.59 0.59", "N* 2.82 -0.42 -0.20 → 2.50 -0.57 -0.26", "Si* 1.54 -3.03 -1.90 → 1.40 -2.80 -1.77", "N* 1.94 -3.18 -0.23 → 2.09 -3.29 -0.12", "Si* 2.92 -1.96 0.53 → 2.92 -2.03 0.67", "O* 0.00 -2.95 -2.36 → -0.09 -2.89 -2.51", "N* -1.96 2.32 -0.22 → -2.09 2.34 -0.28", "N* 1.96 2.32 -0.22 → 2.05 2.14 -0.19", "N -2.06 0.97 2.21 → -2.00 0.98 2.18", "Si -1.54 -3.03 -1.90 → -1.60 -3.05 -1.98", "Si 2.92 -0.31 -1.90 → 2.90 -0.36 -1.94", "N -2.82 -0.42 -0.20 → -2.50 -0.42 -0.24", "N 2.06 0.97 2.21 → 1.88 0.82 2.25", "O 0.00 2.73 -2.14 → 0.01 2.75 -2.07", "N 2.50 -1.81 -2.65 → 2.56 -1.86 -2.68", "N -1.94 -3.18 -0.23 → -1.90 -3.17 -0.28", "Si -1.58 2.43 -1.88 → -1.58 2.46 -1.91", "Si 1.58 2.43 -1.88 → 1.59 2.39 -1.82", "O 0.00 2.69 2.71 → 0.01 2.75 2.75", "N 2.50 -1.80 2.20 → 2.62 -1.89 2.34", "Si -2.92 -0.31 -1.90 → -2.91 -0.28 -1.90", "N -2.50 -1.81 -2.65 → -2.55 -1.78 -2.66", "N 1.99 0.94 -2.64 → 1.93 0.88 -2.63", "N -1.99 0.94 -2.64 → -1.97 0.95 -2.67"]}, "run_times": ["r²SCAN single point, in the DFT code, 2 runs (81 atoms): 7 to 9 s each on 16 vCPUs (AMD EPYC).", "HSE06 single point, in the DFT code, 2 runs (81 atoms): 25 s each on 16 vCPUs (AMD EPYC).", "RPA+ single point on r²SCAN's orbitals, in the DFT code, 2 runs (81 atoms): 464 to 518 s each on 32 vCPUs (AMD EPYC).", "RPA+ single point on HSE06's orbitals, in the DFT code, 2 runs (81 atoms): 570 to 668 s each on 32 vCPUs (AMD EPYC).", "CCSD(T) within RPA+ single point on HSE06's orbitals, in the DFT code, 2 runs (81 atoms): 1,557 to 2,022 s each on 32 vCPUs (AMD EPYC, Intel Xeon)."]}